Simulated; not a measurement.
{"formula": "Sr2HfMoO6", "space_group": "P2_1/c", "property": "relaxed structure and formation energy", "method": {"name": "r²SCAN+U (U = 2.7 eV on Mo)", "program": "our DFT code", "known_error": "On oxides and halides with a U in our tests, it missed measured formation enthalpies by 0.03 eV per atom and volumes by 1% on average. Its competing phases and elements may have used any of our builds. Put on one zero, their energies agreed within 0.13 meV per atom in nine of ten, but about one magnetic run in fifty ended in another state."}, "notes": ["The values with spin–orbit coupling rest on a further run, with no atom moved and the spins started along c. All the others leave it out.", "The hull is built from a list of measured and predicted phases of these elements, in the same method. Most of those were relaxed by a learned potential and then loosely by DFT, which in a few left the potential's cell as it was.", "The energies of the metals with a U, and of O₂, F₂ and Cl₂, each have a shift that is fitted to measured formation enthalpies.", "A label such as O1 counts that element's sites, in the structure's order.", "Through its 9 O, Sr shares faces with 1 Hf and 1 Mo, edges with 6 Sr, 3 Hf and 3 Mo, and corners with 6 Sr. Through its 6 O, Hf shares faces with 2 Sr, edges with 6 Sr, and corners with 6 Mo. Through its 6 O, Mo shares faces with 2 Sr, edges with 6 Sr, and corners with 6 Hf.", "The formation energy is relative to fcc Sr (ferromagnetic in r²SCAN, unlike the real metal; the moments lower that metal by about 8 meV per Sr atom), hcp Hf, Mo's fitted energy and O₂'s fitted energy.", "Our list of phases has no other structure of this formula, so none was compared.", "In r²SCAN+U, our DFT code puts Mo₂O₃, of which our lists have no measured sample, 0.2 eV per Mo below a mixture of Mo and MoO₂, with the metal at its fitted energy. VASP, whose U acts on other orbitals, puts it 0.1 eV above. So the energy of a reaction in which trivalent Mo changes its valence is unsure by a few tenths of an eV per Mo, which can bear on the energy above the hull. The U also works against Mo–Mo bonds, and removes the pairs of MoO₂'s measured structure.", "Its gap is called direct or indirect in the zone of the magnetic cell, which is twice as large as the crystal's primitive cell and folds its bands.", "The gap in r²SCAN+U may be too narrow, but a U on Mo or W can also open a gap in a crystal that is really a metal.", "r²SCAN+U can choose the wrong magnetic order, or give one to a crystal that really has none."], "caution": "Some of these results are doubtful; see the notes after them.", "values": {"formation_energy_eV_per_atom": -3.182, "energy_above_hull_meV_per_atom": 7, "band_gap_eV": 1.55, "gap_is_direct": false, "least_direct_gap_eV": 1.64, "density_g_per_cm3": 6.83, "volume_Å3_per_atom": 13.27, "magnetic_order": "antiferromagnetic", "kind_of_order_is_decided_in_this_method": true, "net_moment_μB_per_formula_unit": 0.0, "formation_energy_with_spin_orbit_eV_per_atom": -3.181, "band_gap_with_spin_orbit_eV": 1.54, "dimensions_of_bonding": 3, "is_polar": false, "nearest_neighbours_Å": {"Mo–O": 2.01, "Hf–O": 2.04, "Sr–O": 2.55}, "neighbours": {"Sr": "9 O at 2.55 to 3.08 Å [3 more O at 3.22 to 3.29 Å]", "Hf": "6 O (2 at 2.04, 2 at 2.08 and 2 at 2.10 Å) [HfO₆ octahedron]", "Mo": "6 O (2 at 2.01, 2 at 2.02 and 2 at 2.08 Å) [MoO₆ octahedron]", "O1": "1 Hf at 2.04 Å, 1 Mo at 2.08 Å (Hf–O–Mo 160°) and 3 Sr (1 at 2.56, 1 at 2.74 and 1 at 2.89 Å)", "O2": "1 Mo at 2.02 Å, 1 Hf at 2.10 Å (Mo–O–Hf 161°) and 3 Sr (1 at 2.58, 1 at 2.75 and 1 at 2.88 Å)", "O3": "1 Mo at 2.01 Å, 1 Hf at 2.08 Å (Mo–O–Hf 159°) and 3 Sr (1 at 2.55, 1 at 2.72 and 1 at 3.08 Å)"}, "shortest_distances_of_other_pairs_Å": {"Sr–Hf": 3.4, "Sr–Mo": 3.4}, "lowest_mixture_of_other_formulas": [{"formula": "SrHfO3", "space_group": "Pnma", "share_of_atoms": 0.5, "formation_energy_eV_per_atom": -3.741, "structure_is_from": "the Materials Project"}, {"formula": "SrMoO3", "space_group": "P-1", "share_of_atoms": 0.5, "formation_energy_eV_per_atom": -2.637, "structure_is_from": "the Materials Project"}], "energy_above_that_mixture_meV_per_atom": 7}, "structure": {"cell": {"a": 5.756, "b": 5.745, "c": 9.866, "beta": 125.54}, "sites": [["Sr", "4e", 0.2436, 0.0216, 0.7497], ["Hf", "2a", 0, 0, 0], ["Mo", "2d", 0.5, 0, 0.5], ["O", "4e", 0.186, 0.2262, 0.4643], ["O", "4e", 0.2468, 0.7295, 0.4672], ["O", "4e", 0.318, 0.0101, 0.2542]], "relaxed_in": "r²SCAN+U (U = 2.7 eV on Mo)", "before_relaxation": {"source": "a calculated one from the Alexandria database", "space_group": "P2_1/c", "cell": {"a": 5.737, "b": 5.757, "c": 10.061, "beta": 124.54}, "sites": [["Sr", "4e", 0.2481, 0.0261, 0.7498], ["Hf", "2a", 0, 0, 0], ["Mo", "2d", 0.5, 0, 0.5], ["O", "4e", 0.1853, 0.2121, 0.4683], ["O", "4e", 0.2577, 0.7166, 0.4689], ["O", "4e", 0.3064, 0.0139, 0.2464]]}}, "notes_on_the_results": {"notes": ["A learned potential took the first steps in at least one of the crystal's relaxations, and DFT finished the one that gave this structure. No distortion of lower symmetry was looked for, except any that an order of spins or orbitals brings, so the crystal may be unstable against one.", "Occupations of the d shells' natural orbitals, out of 1 for each spin, with U = 2.7 eV on Mo: Mo, majority 0.98, 0.97, 0.37, 0.33, 0.29 and minority 0.33, 0.32, 0.22, 0.18, 0.17.", "The electrons with a U may settle in several states, and this is the lowest that a search found in this cell.", "The search for the ground state also went on from the structure and moments of another calculation of this crystal, which had ended lower than its usual starts, and whose times aren't counted here."]}, "run_times": {"relaxation_and_ground_state": ["The learned potential PET-MAD, first guess at the structure, which DFT may not use (20 atoms): 16 s on 4 vCPUs (AMD EPYC).", "Our DFT code, r²SCAN+U single point, 11 runs (20 atoms): from 14 s (36 k-points, light settings) to 34 s (36 k-points, spin-polarised) on 4 vCPUs (AMD EPYC), summing to 3.9 min.", "Our DFT code, r²SCAN+U single point, 31 runs: from 9 s (20 atoms, 36 k-points, spin-polarised, light settings) to 69 s (40 atoms, 75 k-points, spin-polarised) on 16 vCPUs, summing to 15 min.", "Our DFT code, r²SCAN+U search for the lowest filling of the orbitals, 4 runs (spin-polarised, light settings): from 16 s to 4.7 min (both of those: 20 atoms, 8 k-points) on 4 vCPUs (AMD EPYC), summing to 9.8 min.", "Our DFT code, r²SCAN+U search for the lowest filling of the orbitals (40 atoms, 9 k-points, spin-polarised, light settings): 18 s on 16 vCPUs (Intel Xeon).", "Our DFT code, r²SCAN+U relaxation, 6 runs: from 22 s (20 atoms, 72 k-points, 11 steps) to 1.8 min (40 atoms, 16 k-points, spin-polarised, 9 steps) on 16 vCPUs, summing to 4.5 min.", "Our DFT code, r²SCAN+U single point with band energies, 3 runs (40 atoms, spin-polarised): from 41 s (12 k-points, bands at 12 k-points) to 3.4 min (75 k-points, bands at 68 k-points) on 16 vCPUs (Intel Xeon), summing to 7.1 min.", "Our DFT code, r²SCAN+U+SOC single point with band energies (40 atoms, 12 k-points, bands at 12 k-points): 8.4 min on 16 vCPUs (Intel Xeon).", "Together these used 10 vCPU-hours."]}}